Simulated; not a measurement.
{"material": "Pm-3m MgAg(100) on Fm-3m Pd(111)", "family": "joints between two conductors", "design": {"substrate": "Pd", "film": "MgAg", "fit": 1}, "method": "One abrupt interface between two stoichiometric slabs in vacuum, at 0 K, with the film strained to the substrate. Indices are on the axes of each space group's standard setting. Each crystal was relaxed beforehand in r²SCAN+rVV10 in VASP. The learned potential PET-MAD ranked its faces and endings, and with D3 chose the arrangement, and but for magnetic metals and some other magnets set the film's thinning and inner displacements and each slab's far face, which DFT holds as they are. r²SCAN+rVV10 in our DFT code (PAW, 480 eV, dipole correction) relaxed up to 6 Å on each side of the interface, and the same atoms of each slab alone, for up to three pairs of endings. The values are those of the pair with the highest work of separation less the cost of its two cuts, which is the potential's less what the bare slabs gain in DFT.", "check_against_measurements": {"summary": "The works were compared with published values for 30 pairs. The 6 pairs of solid elements, whose values rest on estimated surface energies, were 0.27 J/m² off (root mean square), but the 24 of a metal on a carbide, nitride or boride, mostly measured as liquid drops and then raised by 28% (the median by which the solid metals' calculated surface energies exceed their liquids' measured surface tensions), were 1.3 J/m² too high on average, and their differences hardly beat predicting none (1.15 against 1.26 J/m²). The work functions of 41 faces, nearly all of elements, were 0.31 eV off, and 0.11 eV too low on average. Works between other compounds, and the distance, are unchecked. About a fifth of the library was added after this comparison: most of its magnets, ordered alloys and semimetals, every crystal of over 24 atoms, and those with Pr, Nd or a noble gas.", "properties": {"work of separation": {"bar": "missed, with an error in a change of 1.18 J/m², against a bar of 0.45 and 1.44 for predicting no change", "least_change_taken_as_resolved": "1.45 J/m²"}, "contact potential": {"bar": "missed, with an error in a change of 0.41 eV, against a bar of 0.30 and 0.82 for predicting no change", "least_change_taken_as_resolved": "0.45 eV"}}}, "warnings": ["Nothing tests how far the two crystals would react in time, or whether this interface could be grown. Other faces, endings or oxygen contents can give very different values."], "substrate": {"formula": "Pd", "space_group": "Fm-3m", "lattice_lengths_A": [3.897, 3.897, 3.897], "face": "(111)", "cells_in_the_ending": 1, "outer_planes_before_relaxing": "Pd, Pd at 2.3 Å", "bare_work_function_eV": 5.33}, "film": {"formula": "MgAg", "space_group": "Pm-3m", "lattice_lengths_A": [3.286, 3.286, 3.286], "face": "(100)", "cells_in_the_ending": 1, "outer_planes_before_relaxing": "Mg, Ag at 1.6 Å", "on_the_relaxed_bare_face": "each element's outermost atom lies at a depth of 0.0 Å for Mg and 1.5 Å for Ag", "note": "The lattice lengths are the unstrained crystal's, and the bare levels the strained film's.", "bare_work_function_eV": 3.5}, "fit": "3 cells of MgAg(100) on 5 of Pd(111), with [011] along [1-21], in 32.9 Å² and 54 atoms; the film is strained by +2.7% and −1.2% in the plane and −0.7% along its normal", "values": {"work_of_separation_J_per_m2": 3.34, "shortest_distance_across_A": 2.5, "contact_potential_eV": -1.83}, "standard_errors": {}, "definitions": {"work_of_separation_J_per_m2": "The energy to part the interface into two relaxed slabs, with the film still strained.", "shortest_distance_across_A": "The shortest distance between an atom of the substrate and one of the film.", "contact_potential_eV": "The film's work function less the substrate's, on the bare faces that join."}, "search": ["the learned potential PET-MAD, with D3's dispersion, relaxed 32 placings of 2 pairs of endings, and has a work of separation of 3.70 J/m² for this one", "MgAg ends, before relaxing and in one cell of its face, in Mg, Ag at 1.6 Å"], "other_endings": ["in the same DFT with MgAg ending in Ag, Mg at 1.6 Å, which ranks 0.41 J/m² behind: contact potential −1.08 eV and work of separation 2.94 J/m², with a bare work function of 4.25 eV for MgAg and Ag–Pd nearest across (its joined cell's furthest atom, of Ag, moved 0.31 Å)"], "bonding": "shortest distance across 2.50 Å (Mg–Pd, the film's atom first); contacts within 1.17 times their covalent radii and 0.7 Å of both atoms' shortest: Mg–Pd 27.4 per nm² at 2.50–2.94 Å", "structure": {"cell_A": [[0.0, 4.773, 0.0], [-6.889, -2.387, 0.0], [0.0, 0.0, 38.4]], "symbols": "Pd Pd Pd Pd Pd Pd Pd Pd Pd Pd Pd Pd Pd Pd Pd Pd Pd Pd Pd Pd Pd Pd Pd Pd Pd Pd Pd Pd Pd Pd Ag Mg Ag Mg Ag Mg Ag Mg Ag Mg Ag Mg Ag Mg Ag Mg Ag Mg Ag Mg Ag Mg Ag Mg", "substrate_atoms": 30, "positions_from_the_learned_potential_A": [[-4.13, 0.8, 6.92], [-5.51, 1.59, 9.17], [0.0, 4.77, 11.4], [-4.13, 0.79, 13.64], [-5.51, 1.57, 15.88], [-5.49, -0.09, 18.16], [-1.38, 0.8, 6.92], [-2.75, 1.59, 9.17], [-4.13, 2.39, 11.4], [-1.38, 0.8, 13.62], [-2.75, 1.6, 15.88], [-2.74, -0.0, 18.12], [-2.75, 3.18, 6.92], [-4.13, -0.8, 9.17], [-5.51, -0.0, 11.4], [-2.76, 3.18, 13.62], [-4.13, -0.82, 15.88], [-4.14, 2.27, 18.18], [-5.51, -1.59, 6.92], [-6.89, -0.8, 9.17], [-1.38, 2.39, 11.4], [-5.51, -1.6, 13.63], [-0.0, 1.61, 15.86], [-0.02, 0.04, 18.13], [-6.89, 0.8, 6.92], [-1.38, 3.97, 9.17], [-2.76, -0.0, 11.4], [-6.88, 0.8, 13.62], [-1.37, 4.0, 15.84], [-1.36, 2.48, 18.16], [-3.81, 1.22, 31.48], [-3.81, -1.17, 29.96], [-3.81, 1.22, 28.31], [-3.81, -1.17, 26.71], [-3.81, 1.22, 25.08], [-3.8, -1.13, 23.47], [-3.8, 1.29, 21.9], [-3.84, -1.06, 20.22], [-1.51, 3.6, 31.48], [-1.51, 1.21, 29.96], [-1.51, 3.61, 28.31], [-1.51, 1.22, 26.71], [-1.51, 3.6, 25.08], [-1.51, 1.16, 23.47], [-1.51, 3.48, 21.89], [-1.5, 1.06, 20.21], [-6.11, -1.17, 31.48], [-6.1, 1.21, 29.96], [-6.1, -1.17, 28.31], [-6.1, 1.22, 26.71], [-6.1, -1.17, 25.08], [-6.1, 1.24, 23.47], [-6.1, -1.12, 21.91], [-6.08, 1.26, 20.22]], "relaxed_positions_A": [[-4.13, 0.8, 6.92], [-5.51, 1.59, 9.17], [0.0, 4.77, 11.4], [-4.15, 0.77, 13.64], [-5.57, 1.56, 15.88], [-5.56, -0.1, 18.16], [-1.38, 0.8, 6.92], [-2.75, 1.59, 9.17], [-4.13, 2.39, 11.4], [-1.4, 0.79, 13.61], [-2.81, 1.58, 15.87], [-2.8, -0.01, 18.12], [-2.75, 3.18, 6.92], [-4.13, -0.8, 9.17], [-5.51, 0.0, 11.4], [-2.78, 3.16, 13.62], [-4.19, -0.84, 15.88], [-4.21, 2.27, 18.18], [-5.51, -1.59, 6.92], [-6.89, -0.8, 9.17], [-1.38, 2.39, 11.4], [-5.53, -1.61, 13.63], [-0.06, 1.59, 15.85], [-0.09, 0.01, 18.11], [-6.89, 0.8, 6.92], [-1.38, 3.97, 9.17], [-2.76, 0.0, 11.4], [-6.91, 0.78, 13.62], [-1.43, 3.98, 15.83], [-1.43, 2.45, 18.12], [-3.81, 1.23, 31.56], [-3.81, -1.16, 30.04], [-3.81, 1.23, 28.39], [-3.81, -1.16, 26.79], [-3.81, 1.23, 25.16], [-3.81, -1.12, 23.5], [-3.8, 1.31, 21.92], [-3.86, -1.05, 20.23], [-1.52, 3.62, 31.56], [-1.51, 1.23, 30.04], [-1.51, 3.62, 28.39], [-1.51, 1.23, 26.79], [-1.51, 3.62, 25.16], [-1.51, 1.18, 23.51], [-1.52, 3.51, 21.91], [-1.51, 1.07, 20.21], [-6.11, -1.16, 31.56], [-6.11, 1.23, 30.04], [-6.11, -1.15, 28.39], [-6.11, 1.23, 26.79], [-6.11, -1.16, 25.16], [-6.11, 1.25, 23.5], [-6.12, -1.12, 21.93], [-6.08, 1.28, 20.23]], "largest_force_eV_per_A": 0.017}, "run_times": ["structure search with the learned potential PET-MAD and D3 (54 atoms): 65 s on 16 vCPUs (Intel Xeon).", "r²SCAN+rVV10 relaxation of a slab in our DFT code, 5 runs (24 to 54 atoms): 18 to 115 s each on 16 vCPUs (AMD EPYC).", "r²SCAN+rVV10 single point of a slab in our DFT code, 5 runs (24 to 54 atoms): 35 to 170 s each on 16 vCPUs (AMD EPYC, Intel Xeon)."]}